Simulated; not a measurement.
{"formula": "Rb3Pr2NdO6", "space_group": "C2/m", "property": "orbital make-up of the electronic states", "method": {"name": "r²SCAN, with Löwdin's projections of the states", "program": "our DFT code", "known_error": "In our tests on 61 crystals, our DFT code and VASP agreed within 0.05 eV on a centre and 1 point on a share nine times in ten, but another choice of orbitals often changes a share by 10 to 60% of itself, and typically moves a centre by 0.1 eV, or by 0.3 for an early metal's d and 0.7 for a metal's p."}, "notes": ["Our DFT code projects the states on free atoms' orbitals, made orthogonal by Löwdin's method, and our own script averages over energy, so counts and shares are approximate.", "A shell's centre is the mean energy of the middle 80% of its filled states, over all its element's atoms, and its marks are the means around their 10% and 90% points. Its count includes its share of the bonds, so a formally empty shell has one too.", "What a shell has below the lowest energy that is counted, as in the 2s bands of N, O and F, is left out, so its count can be short.", "Energies are from the valence-band top, and states are counted down to −12 eV, or −17 for Rb 4p. A shell may have gaps between its marks, so its centre is a mean and needn't be a level. Weight in a distant band can pull a mark far out, and the centre too.", "The shares of the highest filled and the lowest empty state are means over any states that are degenerate with them. Those within 0.3 eV can differ, since a flatter band nearby can outweigh that state.", "The rest of the states lies in shells that aren't named, such as most elements' outer s, or in no orbital, as between the atoms. Most metals' empty p shells aren't projected on, so their neighbours' counts and shares take in part of that weight.", "The d shells of Pr and Nd are wide enough to take in part of the neighbours' states, so their weight in the filled states can be too high.", "These states are calculated without spin–orbit coupling, which would split Rb 4p.", "The remaining notes are on the crystal's structure and ground state.", "Pr and Nd are calculated as trivalent, with their 4f electrons held in the core, so those moments and levels are left out. Their PAW files are pslibrary's, regenerated with an added f projector that was set by agreement with VASP.", "Pr's filled 4f level can really lie above the anions' bands, and narrow the gap greatly.", "The gap in r²SCAN is usually too narrow, unless a real 4f level lies inside it."], "values": {"filled_shells": {"Rb 4p": {"electrons_per_atom": 5.9, "centre_eV": -9.89, "lower_mark_eV": -10.4, "upper_mark_eV": -9.6}, "Pr 5d": {"electrons_per_atom": 1.3, "centre_eV": -1.38, "lower_mark_eV": -1.9, "upper_mark_eV": -0.5}, "Nd 5d": {"electrons_per_atom": 1.3, "centre_eV": -1.37, "lower_mark_eV": -1.9, "upper_mark_eV": -0.5}, "O 2p": {"electrons_per_atom": 5.0, "centre_eV": -0.84, "lower_mark_eV": -1.7, "upper_mark_eV": -0.1}}, "shares_within_0.3_eV_of_the_valence_band_top_percent": {"O 2p": 94, "Pr 5d": 1, "the rest": 5}, "shares_within_0.3_eV_of_the_conduction_band_bottom_percent": {"Pr 5d": 42, "Nd 5d": 18, "O 2p": 7, "the rest": 33}, "shares_of_the_highest_filled_state_percent": {"O 2p": 97, "the rest": 3}, "shares_of_the_lowest_empty_state_percent": {"Pr 5d": 42, "Nd 5d": 18, "O 2p": 6, "the rest": 34}}, "structure": {"cell": {"a": 6.36, "b": 11.016, "c": 6.902, "beta": 107.89}, "sites": [["Rb", "2a", 0, 0, 0], ["Rb", "4g", 0, 0.3336, 0], ["Pr", "4h", 0, 0.1667, 0.5], ["Nd", "2d", 0, 0.5, 0.5], ["O", "4i", 0.2303, 0, 0.6835], ["O", "8j", 0.2266, 0.3346, 0.6835]], "relaxed_in": "r²SCAN", "starting_structure": "a calculated one from the Alexandria database"}, "ground_state": {"method": "r²SCAN", "program": "our DFT code", "energy_above_hull_meV_per_atom": 0, "magnetic_order_without_4f_moments": "none"}, "notes_on_the_results": {"notes": ["The highest energy at which Rb 4p holds most of the states is −9.46 eV, and the next band begins 7.20 eV above that."]}, "run_times": {"this_property": ["Our DFT code, r²SCAN single point with density of states (12 atoms, 100 k-points, 1,089-point k-mesh for the density of states): 39 s on 16 vCPUs (Intel Xeon)."]}}